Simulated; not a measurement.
{"formula": "Ca6RuO8", "space_group": "Fm-3m", "property": "altermagnetism and spin splitting", "method": {"name": "r²SCAN", "program": "dft", "known_error": "Its classing of a given order agreed with a second analysis for all 137 antiferromagnets in our tests, so it is as sure as the calculated order and structure."}, "notes": ["The remaining notes are on the crystal's structure and ground state.", "r²SCAN can choose the wrong magnetic order, or give one to a crystal that really has none."], "caution": "The crystal's structure or ground state is in some doubt; see the notes after the results.", "structure": {"cell": {"a": 9.431}, "sites": [["Ca", "24d", 0, 0.25, 0.25], ["Ru", "4a", 0, 0, 0], ["O", "8c", 0.25, 0.25, 0.25], ["O", "24e", 0.2183, 0, 0]], "relaxed_in": "r²SCAN", "starting_structure": "a calculated one, made by putting other elements into a structure from the Materials Project or the Crystallography Open Database and relaxing it with the learned potential PET-OMat"}, "values": {"is_altermagnet": false, "largest_spin_moment_within_a_sphere_μB": 1.18}, "ground_state": {"method": "r²SCAN", "program": "dft", "energy_above_hull_meV_per_atom": 10, "magnetic_order": "antiferromagnetic"}, "notes_on_the_results": {"notes": ["In the calculated order, spins are opposed in 2/3 of the Ru–Ru pairs at 6.67 Å and in none at 9.43 Å. The real crystal's pattern can be another.", "It isn't an altermagnet, since a translation takes one spin's atoms to the other's, which makes the two spins' bands the same at every k-point. None of the orders that were searched is one.", "The remaining notes are on the crystal's structure and ground state.", "In its magnetic order, a distortion strains the crystal by up to 0.5% and shifts atoms by up to 0.05 Å, which is averaged out in the structure that is given.", "Without a U, the gap in r²SCAN of a compound with moments on an open d shell can be several times too narrow.", "The ground state leaves out spin–orbit coupling, which is strong on Ru, and can change or remove the moments, and with them the order and any gap."]}}